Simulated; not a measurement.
{"formula": "SrBiCuOSe2", "space_group": "P2_1/m", "property": "band gap", "method": {"name": "HSE06, without phonons or spin–orbit coupling, but for the values that name the coupling", "program": "dft", "known_error": "In our tests on 56 compounds of Tl, Pb or Bi, HSE06 without spin–orbit coupling missed the measured gap by 0.5 eV on average, and was usually too wide."}, "notes": ["HSE06's band edges were sought on its k-mesh, at points where the ground state's bands lie at or near their edges, and where its own levels pointed to a narrower gap. So a place that symmetry doesn't fix is usually taken from those bands, and is only rough.", "The change that spin–orbit coupling makes to the gap is from HSE06 made self-consistent with it.", "In our tests on 16 gaps under 4 eV, HSE06 with the coupling was 0.2 eV narrower than measured on average, and it can be 1 eV narrower in an ionic crystal.", "Coordinates of k are in the reciprocal axes of the conventional cell."], "values": {"band_gap_eV": 1.9, "gap_type": "indirect", "valence_top_at": "near k = (0.5, 0.1, 0)", "conduction_bottom_at": "Γ", "least_direct_gap_eV": 2.0, "least_direct_gap_at": "zone-boundary point k = (0.5, 0, −0.5)", "band_gap_with_spin_orbit_eV": 1.4, "least_direct_gap_with_spin_orbit_eV": 1.55}, "structure": {"cell": {"a": 7.664, "b": 4.055, "c": 9.259, "beta": 113.89}, "sites": [["Sr", "2e", 0.1496, 0.25, 0.4122], ["Bi", "2e", 0.6108, 0.25, 0.2031], ["Cu", "2e", 0.8705, 0.25, 0.9679], ["O", "2e", 0.8295, 0.25, 0.4267], ["Se", "2e", 0.131, 0.25, 0.8724], ["Se", "2e", 0.5878, 0.25, 0.71]], "relaxed_in": "r²SCAN", "starting_structure": "a calculated one from the Open Quantum Materials Database"}, "ground_state": {"method": "r²SCAN", "program": "dft", "energy_above_hull_meV_per_atom": 3, "band_gap_eV": 1.28, "band_gap_with_spin_orbit_eV": 0.84, "magnetic_order": "none"}, "run_times": {"this_property": ["HSE06 single point with band energies, 2 runs (12 atoms): 17 s (12 k-points, bands at 4 k-points) and 44 s (60 k-points, bands at 5 k-points) on 16 vCPUs (AMD EPYC).", "HSE06+SOC single point with band energies (12 atoms, 12 k-points, bands at 4 k-points): 2.1 min on 16 vCPUs (AMD EPYC).", "Together these used 50 vCPU-minutes."]}}